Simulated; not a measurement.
{"formula": "GdY15O24", "space_group": "C2", "property": "electric field gradients and quadrupole couplings", "method": {"name": "r²SCAN", "program": "dft", "known_error": "In our tests on 74 crystals, none a known magnet or with a U, 83 quadrupole couplings lay typically 10% from the measured ones, but small ones can be far off, and in four salts with nearly degenerate d orbitals Fe's Mössbauer splittings were mostly 1.6 to 3 times too large."}, "notes": ["The gradients are for atoms at rest. Vzz is the tensor's principal value of largest size. A coupling is the size of eQVzz/h, for the isotope's tabulated quadrupole moment Q (Stone, IAEA, INDC(NDS)-0833, 2021). A site's number counts its element's sites in the structure's order.", "Spin–orbit coupling is left out, which can move the gradients at and beside Gd. In our tests it moved some heavy elements' by next to nothing, and Bi's in Bi₂Se₃ by over half.", "The gradient at Gd is less sure than the known error says: in our tests on three metals, Gd's was 0.4 to 1.6 times the measured one.", "The gradients are those of the magnetic state, whose order, uneven filling of the orbitals or slight distortion can give a site a gradient or an asymmetry that the structure's symmetry forbids. Where it makes a site's atoms differ, the largest is given. An NQR line leaves out the hyperfine field of that order, which would split it.", "The remaining notes are on the crystal's structure and ground state.", "The gap in r²SCAN is typically 20 to 30% too narrow, by our tests.", "r²SCAN can choose the wrong magnetic order, or give one to a crystal that really has none."], "caution": "The crystal's structure or ground state is in some doubt; see the notes after the results.", "values": {"sites": {"Gd": {"Vzz_1e21_V_per_m2": -14.2, "asymmetry": 0.48, "isotope": "155Gd", "quadrupole_coupling_size_MHz": 436, "highest_NQR_line_MHz": 226}, "Y1": {"Vzz_1e21_V_per_m2": -6.33, "asymmetry": 0.42}, "Y2": {"Vzz_1e21_V_per_m2": -6.71, "asymmetry": 0.52}, "Y3": {"Vzz_1e21_V_per_m2": -6.38, "asymmetry": 0.43}, "Y4": {"Vzz_1e21_V_per_m2": -6.19, "asymmetry": 0.53}, "Y5": {"Vzz_1e21_V_per_m2": -6.24, "asymmetry": 0.43}, "Y6": {"Vzz_1e21_V_per_m2": 12.2, "asymmetry": 0.05}, "Y7": {"Vzz_1e21_V_per_m2": -6.55, "asymmetry": 0.45}, "Y8": {"Vzz_1e21_V_per_m2": -6.52, "asymmetry": 0.44}, "Y9": {"Vzz_1e21_V_per_m2": 12.0, "asymmetry": 0.04}, "O1": {"Vzz_1e21_V_per_m2": 1.38, "asymmetry": 0.53, "Vzz_axis": "at 77° to its shortest bond (to Y)", "isotope": "17O", "quadrupole_coupling_size_MHz": 0.854, "highest_NQR_line_MHz": 0.244}, "O2": {"Vzz_1e21_V_per_m2": 1.41, "asymmetry": 0.5, "Vzz_axis": "at 79° to its shortest bond (to Y)", "isotope": "17O", "quadrupole_coupling_size_MHz": 0.874, "highest_NQR_line_MHz": 0.251}, "O3": {"Vzz_1e21_V_per_m2": 1.4, "asymmetry": 0.48, "Vzz_axis": "at 79° to its shortest bond (to Y)", "isotope": "17O", "quadrupole_coupling_size_MHz": 0.866, "highest_NQR_line_MHz": 0.249}, "O4": {"Vzz_1e21_V_per_m2": 1.34, "asymmetry": 0.57, "Vzz_axis": "at 28° to its shortest bond (to Y)", "isotope": "17O", "quadrupole_coupling_size_MHz": 0.827, "highest_NQR_line_MHz": 0.235}, "O5": {"Vzz_1e21_V_per_m2": 1.46, "asymmetry": 0.5, "Vzz_axis": "at 79° to its shortest bond (to Y)", "isotope": "17O", "quadrupole_coupling_size_MHz": 0.901, "highest_NQR_line_MHz": 0.259}, "O6": {"Vzz_1e21_V_per_m2": 1.41, "asymmetry": 0.5, "Vzz_axis": "at 78° to its shortest bond (to Y)", "isotope": "17O", "quadrupole_coupling_size_MHz": 0.873, "highest_NQR_line_MHz": 0.251}, "O7": {"Vzz_1e21_V_per_m2": 1.42, "asymmetry": 0.52, "Vzz_axis": "at 78° to its shortest bond (to Y)", "isotope": "17O", "quadrupole_coupling_size_MHz": 0.877, "highest_NQR_line_MHz": 0.251}, "O8": {"Vzz_1e21_V_per_m2": 1.42, "asymmetry": 0.53, "Vzz_axis": "at 78° to its shortest bond (to Y)", "isotope": "17O", "quadrupole_coupling_size_MHz": 0.879, "highest_NQR_line_MHz": 0.251}, "O9": {"Vzz_1e21_V_per_m2": 1.4, "asymmetry": 0.53, "Vzz_axis": "at 78° to its shortest bond (to Y)", "isotope": "17O", "quadrupole_coupling_size_MHz": 0.867, "highest_NQR_line_MHz": 0.248}, "O10": {"Vzz_1e21_V_per_m2": 1.36, "asymmetry": 0.51, "Vzz_axis": "at 79° to its shortest bond (to Y)", "isotope": "17O", "quadrupole_coupling_size_MHz": 0.844, "highest_NQR_line_MHz": 0.242}, "O11": {"Vzz_1e21_V_per_m2": 1.34, "asymmetry": 0.63, "Vzz_axis": "at 77° to its shortest bond (to Y)", "isotope": "17O", "quadrupole_coupling_size_MHz": 0.828, "highest_NQR_line_MHz": 0.233}, "O12": {"Vzz_1e21_V_per_m2": 1.32, "asymmetry": 0.51, "Vzz_axis": "at 76° to its shortest bond (to Y)", "isotope": "17O", "quadrupole_coupling_size_MHz": 0.819, "highest_NQR_line_MHz": 0.235}}}, "structure": {"cell": {"a": 15.011, "b": 10.625, "c": 10.62, "beta": 134.96}, "sites": [["Gd", "2a", 0, -0.0004, 0], ["Y", "2a", 0, 0.5005, 0], ["Y", "2b", 0, 0.4352, 0.5], ["Y", "2b", 0, 0.9353, 0.5], ["Y", "4c", 0.0329, 0.2183, 0.7827], ["Y", "4c", 0.0325, 0.7172, 0.283], ["Y", "4c", 0.2494, 0.2171, 0.7489], ["Y", "4c", 0.2494, 0.4675, 0.5315], ["Y", "4c", 0.2498, 0.4679, 0.0327], ["Y", "4c", 0.2496, 0.7183, 0.7494], ["O", "4c", 0.1091, 0.0878, 0.7074], ["O", "4c", 0.1093, 0.3479, 0.0111], ["O", "4c", 0.1092, 0.5879, 0.5111], ["O", "4c", 0.1108, 0.8459, 0.2106], ["O", "4c", 0.1194, 0.3164, 0.4789], ["O", "4c", 0.1202, 0.6197, 0.9797], ["O", "4c", 0.12, 0.8165, 0.7607], ["O", "4c", 0.1213, 0.1201, 0.264], ["O", "4c", 0.1521, 0.3586, 0.7819], ["O", "4c", 0.1514, 0.5764, 0.2813], ["O", "4c", 0.1515, 0.8585, 0.5218], ["O", "4c", 0.1532, 0.0789, 0.0223]], "relaxed_in": "r²SCAN", "starting_structure": "a guess, made by putting other elements into another crystal's structure, and relaxing or resizing it with learned potentials"}, "ground_state": {"method": "r²SCAN", "program": "dft", "energy_above_hull_meV_per_atom": 0, "magnetic_order": "ferromagnetic", "kind_of_order_is_decided_in_this_method": false}, "notes_on_the_results": {"notes": ["By Löwdin's projections, O5's p orbital along the axis of Vzz holds 1.67 electrons, and the two across it 1.69 each on average; O7's p orbital along the axis of Vzz holds 1.67 electrons, and the two across it 1.69 each on average; O8's p orbital along the axis of Vzz holds 1.66 electrons, and the two across it 1.68 each on average. These counts move charge from anions to cations, so they compare only between sites with like neighbours, and to about 0.03 electron. In our tests an imbalance of under 0.2 electron followed the gradient poorly.", "The remaining notes are on the crystal's structure and ground state.", "The magnetic order is undecided, since the lowest states are too close to rank with confidence. The spins lie 9.2 Å or more apart and hardly couple, so they would be paramagnetic at all but the lowest temperatures."]}, "run_times": {"this_property": ["r²SCAN single point with electric field gradients (40 atoms, 72 k-points, spin-polarised): 2.1 min on 16 vCPUs (AMD EPYC).", "r²SCAN single point (40 atoms, 72 k-points, spin-polarised): 2.0 min on 16 vCPUs (AMD EPYC).", "Together these used 66 vCPU-minutes."]}}